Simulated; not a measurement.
{"formula": "Ca2YZn9", "space_group": "R-3m", "property": "plasma frequency and Fermi velocity", "method": {"name": "r²SCAN", "program": "The DFT code and BoltzTraP2 26.3.1", "known_error": "In our tests on 28 metals, its plasma frequencies missed the measured ones by 13% in the median and were mostly too high, most of all in the magnets Fe and FeSn, at 1.7 and 2.6 times the measured."}, "notes": ["BoltzTraP2 interpolated the bands from 2128 irreducible k-points. The sums over the Fermi surface are at 300 K, without spin–orbit coupling. The plasma frequency is Drude's, unscreened. All electrons are taken to have one mean free path λ, which isn't calculated. Correlations that make electrons heavier are left out."], "values": {"plasma_frequency_eV": 4.74, "rms_fermi_velocity_1e5_m_per_s": 6.17, "resistivity_times_mean_free_path_1e-16_ohm_m2": 14.5, "lowest_plasma_frequency_eV": 4.5, "highest_plasma_frequency_eV": 4.86, "resistivity_times_mean_free_path_along_best_axis_1e-16_ohm_m2": 14.3, "resistivity_times_mean_free_path_along_worst_axis_1e-16_ohm_m2": 14.9}, "structure": {"cell": {"a": 5.391, "c": 25.664}, "sites": [["Ca", "6c", 0, 0, 0.1424], ["Y", "3a", 0, 0, 0], ["Zn", "3b", 0, 0, 0.5], ["Zn", "6c", 0, 0, 0.3345], ["Zn", "18h", 0.1646, 0.8354, 0.2522]], "relaxed_in": "r²SCAN", "starting_structure": "a calculated one from the Alexandria database"}, "ground_state": {"method": "r²SCAN", "program": "dft", "energy_above_hull_meV_per_atom": 24, "magnetic_order": "none"}, "notes_on_the_results": {"notes": ["The plasma frequency is 4.86 eV in the ab plane and 4.50 along c, with a root mean square of 4.74. On their own k-mesh, these sums have 0.41 states per eV and atom at the Fermi level.", "The resistivity times λ is 14.3 × 10⁻¹⁶ Ω m² in the ab plane and 14.9 along c, with a harmonic mean of 14.5."]}, "run_times": {"this_property": ["r²SCAN single point with band energies (12 atoms, 242 k-points, bands at 48 k-points): 23 s on 4 vCPUs (AMD EPYC).", "r²SCAN single point with band energies, 8 runs (12 atoms, 242 k-points): from 13 s (bands at 132 k-points) to 62 s (bands at 2,128 k-points) on 16 vCPUs (AMD EPYC), summing to 4.0 min.", "BoltzTraP2, band interpolation and Boltzmann transport, 5 runs (12 atoms, 7 bands): from 5 s (48 irreducible k-points) to 27 s (2,128 irreducible k-points) on 4 vCPUs (Intel Xeon), summing to 57 s.", "Together these used 69 vCPU-minutes."]}}